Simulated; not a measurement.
{"formula": "Sb2S3", "space_group": "Pnma", "property": "point defect", "of": {"defect": "S vacancy", "site": ["S", "4c", 0.2048, 0.25, 0.3092]}, "method": {"name": "r²SCAN+rVV10 supercell at one k-point, searched from several starting structures in PBEsol, corrected for its size, and set against HSE06's band edges, with the energies of the states that are stable or nearly so from a larger supercell of 120 atoms", "program": "VASP 6.6.1, with our DFT code for the band edges and the permittivity, and pydefect 0.10.1 for the correction", "known_error": "Seven anion vacancies' levels were 0.6 eV from measured ones on average; formation energies were 0.5 eV off for Schottky and Frenkel pairs, nearly all in halides, and a like calculation of neutral oxygen vacancies was 0.8 eV off; those tests had no larger supercell."}, "notes": ["An element's sites are numbered in the order in which the structure lists them.", "The remaining notes are on the crystal's structure and ground state.", "The gap in r²SCAN+rVV10 is typically 20 to 30% too narrow, by our tests."], "caution": "Some of these results are doubtful; see the notes after them.", "structure": {"cell": {"a": 11.472, "b": 3.841, "c": 11.215}, "sites": [["Sb", "4c", 0.029, 0.25, 0.1734], ["Sb", "4c", 0.3525, 0.25, 0.9652], ["S", "4c", 0.0496, 0.25, 0.6224], ["S", "4c", 0.2048, 0.25, 0.3092], ["S", "4c", 0.376, 0.25, 0.5607]], "relaxed_in": "r²SCAN+rVV10", "starting_structure": "a measured one from the Crystallography Open Database"}, "values": {"host_band_gap_eV": 1.82, "stable_charges": [2, 0], "further_charges_may_be_stable": true, "transition_levels": [{"charges": "+2/0", "above_valence_band_eV": 1.15, "below_conduction_band_eV": 0.68}], "formation_energy_with_fermi_level_at_valence_band_top_eV": {"+2": -1.1, "0": 1.2}, "formation_energy_with_fermi_level_in_mid_gap_eV": 0.73, "growth_for_these_energies": {"favours_the_defect": "most", "chemical_potentials_from_elements_at_0_K_eV": {"S": -0.53}, "in_equilibrium_with": ["elemental Sb"]}, "opposite_growth": {"chemical_potentials_from_elements_at_0_K_eV": {"S": 0.0}, "in_equilibrium_with": ["elemental S"], "adds_to_formation_energy_eV": 0.53}}, "ground_state": {"method": "r²SCAN+rVV10", "program": "our DFT code", "energy_above_hull_meV_per_atom": 0, "magnetic_order": "none"}, "notes_on_the_results": {"notes": ["Charges from +2 to 0 were calculated, in a supercell of 60 atoms whose images lie 11.2 Å apart. There, at one mean-value k-point, away from Γ, VASP relaxed 28 defect structures with PBEsol, and then, with r²SCAN+rVV10, the best at each charge that the defect held. A relaxation stops, often at its first step in the second functional, once it is predicted to gain under 4 meV more in the first or 8 meV in the second, and that gain is counted. One that runs out of steps may have up to 50 meV left. The size correction (after Kumagai and Oba) uses a static permittivity of 11 to 124 by axis. Each of three sites of S had its own search through the charges. The numbers here are for the site S2, on which the defect costs least in r²SCAN+rVV10, to within 0.1 eV, in mid-gap.", "Aligned by the mean electrostatic potential, HSE06's valence-band top lies 0.21 eV below r²SCAN+rVV10's, and its conduction-band bottom 0.17 eV above r²SCAN+rVV10's, whose gap is 1.45 eV with the supercell's settings. These values leave out spin–orbit coupling, which narrows the ground state's gap by 0.05 eV. Unless it is said below, a deep level stays put while those edges move, so its depth changes by that edge's shift.", "With r²SCAN+rVV10, VASP also relaxed the states that are stable or nearly so in a larger supercell, of 120 atoms whose images lie 16.0 Å apart, and corrected them likewise. That changed their energies by 0.00 eV at +2, +0.05 eV at +1, −0.06 eV at +1 with the electron trapped and +0.02 eV at 0. The results include those changes, while the structures, the relaxation that follows a capture and any other state's energy are the first cell's. Counting from the valence-band top, the first cell alone gave (+2/0) at 1.14 eV.", "The level (+2/0) takes more than one electron at once (negative U), and there the charge +1 lies 0.32 eV higher with its electron self-trapped (and its self-interaction taken out).", "At a charge of +2, its 3 nearest Sb (at first 2.53 to 2.68 Å away) move by 0.2 to 0.6 Å outwards. At a charge of 0, its 3 nearest Sb (at first 2.53 to 2.68 Å away) move by up to 0.3 Å outwards and 0.5 Å inwards.", "The following capture's numbers are only for information, and aren't settled, since one of its two states is never stable. At a charge of +1 the defect can capture a hole from the valence-band top, which frees 1.47 eV. The atoms then move, by 3.8 amu^½ Å in mass-weighted distance, and give 0.46 eV to phonons, so the emission peaks at 1.01 eV. Of that relaxation, 0.14 eV is the correction for the cell's size, mostly for the ions' polarisation beyond it. The motion and its forces are only those within the cell. By the forces that set off that motion, the phonons' mean energy is 20 meV, and so the Huang–Rhys factor is 23. That makes the band 0.23 eV wide at half its height in the cold, and 0.37 eV at 300 K. The two states' parabolas cross 0.55 eV up, which is the classical barrier to capture without light. Any error in HSE06's gap passes into these energies. This capture is at the level (+2/+1), 1.47 eV above the valence-band top and 0.36 eV below the conduction-band bottom. That isn't among the levels above, since the state at a charge of +1 misses being stable by 0.32 eV where it comes nearest. In that state the electron traps itself. 32% of its orbital is on one Sb, with 28% in all on three S and 9% on another Sb, up to 6.1 Å away. The first Sb's 4 bonds to S, of 2.45 to 2.89 Å, change by between −0.04 and +0.29 Å. The Sb moves 0.27 Å relative to those neighbours.", "No run was made at a negative charge, since the search stops where PBEsol shows no level of the defect's own for more electrons, so such a state isn't ruled out.", "The levels on the other sites are only for information, and are from r²SCAN+rVV10's energies in the first supercell, counted from HSE06's valence-band top. On S3 it costs 0.07 eV more in mid-gap, and has (+2/0) at 1.17 eV; (0/−2) at 1.18 eV. On S1 it costs 0.42 eV more in mid-gap, and has (+2/0) at 0.86 eV. Another site is within 0.1 eV of the cheapest somewhere in the gap, and its donor and acceptor levels may differ from the reported site's by over 0.25 eV, so the real crystal may have both sites' levels.", "With the Fermi level at the conduction-band bottom, Sb on S's site and a distant vacancy of Sb together cost 2.6 eV less, so there this vacancy may turn into such a pair. A separate search, for the crystal's doping limits, found this defect lower in the first supercell, with a formation energy at the valence-band top of 2.63 eV at a charge of −1 and 3.67 eV at −2, though perhaps on another site. So a stable charge or a level may be missing or wrong here.", "With the Fermi level at the valence-band top, the formation energy is 0.37 eV at a charge of +1. By these runs that charge is never stable.", "With the Fermi level less than 0.55 eV above the valence-band top its energy is below zero, so it would form until it had pushed the Fermi level back.", "The remaining notes are on the crystal's structure and ground state.", "Only estimates put some other structures of this formula higher, so one may still be lower. They rest partly on a stored DFT result in ABINIT's r²SCAN, shifted by a fit to the scale of our DFT code's r²SCAN+rVV10, and partly on a structure that a learned potential relaxed, and DFT didn't."]}, "run_times": {"this_property": ["Our DFT code, r²SCAN single point, 2 runs (20 atoms): 10 s (20 k-points) and 14 s (90 k-points) on 4 vCPUs.", "Our DFT code, r²SCAN single point with band energies, 6 runs (20 atoms): from 13 s (48 k-points, bands at 4 k-points) to 35 s (20 k-points, bands at 16 k-points) on 4 vCPUs, summing to 2.1 min.", "Our DFT code, HSE06 single point with band energies (20 atoms, 32 k-points, bands at 2 k-points): 1.9 min on 32 vCPUs (AMD EPYC).", "Our DFT code, r²SCAN DFPT Γ-point phonons, permittivity and Born charges with their ground state (20 atoms, 32 k-points, further k-points of its own for the field's response): 2.3 min on 16 vCPUs (AMD EPYC).", "Our DFT code, r²SCAN DFPT Γ-point phonons with their ground state (20 atoms, 126 k-points): 2.0 min on 16 vCPUs (AMD EPYC).", "pydefect, finite-size charge corrections, 35 runs: 2 to 6 s each on 4 vCPUs (AMD EPYC), summing to 94 s.", "Its runs, timed or not, include those on the perfect crystal, and any on an element, but not those behind its hull of competing phases."]}}